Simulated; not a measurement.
{"formula": "C12H12HoNaO12", "space_group": "C222_1", "property": "surface energy and band edges", "of": {"face": "(1 1 0)", "termination": "2 H (out of H2O), with O (out of H2O) at 0.26 Å and H at 0.54 Å beneath it as cut"}, "method": {"name": "r²SCAN+rVV10 on a slab, with HSE06 for the band edges that are marked so", "program": "our DFT code", "known_error": "In our tests on ten faces, ionisation energies were on average 0.4 eV off in HSE06 and 0.8 in r²SCAN, and up to 1.1 and 1.7 too low (MgO), and seven faces' affinities 0.3 and 0.4 eV off on average, and up to 0.9 and 1.2; the surface energy is untested."}, "notes": ["The band edges are the crystal's own, and leave out the face's states in the gap.", "Layers, chains or molecules can stay where the learned potential left them, with forces under the limit, so the outer atoms' moves are unsure.", "The cut isn't flat, but goes round some atoms.", "The cut breaks 1.8 Ho–O (2.26 Å) and 1.8 Na–O (2.34 Å) bonds per nm², besides 3.5 H···O (1.84 to 2.04 Å) hydrogen bonds, for the two new faces together.", "The band edges leave out the 4f levels of Ho, which may really lie in the gap and set the ionisation energy or the affinity.", "The slab is bare and stoichiometric. A learned potential (PET-OMat) chose its cut and starting positions, from which r²SCAN+rVV10 relaxed it, with its middle held. A reconstruction may have been missed.", "The remaining notes are on the crystal's structure and ground state.", "Ho is calculated as trivalent, with its 4f electrons held in the core, so their moment and levels are left out. Its PAW file is pslibrary's, regenerated with an added f projector that was set by agreement with VASP.", "The gap in r²SCAN+rVV10 is usually too narrow, but the 4f levels that are left out, above all Pr's and Tb's, can really lie inside a wide gap, and make the real one narrower still."], "caution": "Some of these results are doubtful; see the notes after them.", "structure": {"cell": {"a": 6.774, "b": 30.247, "c": 7.364}, "sites": [["Na", "4b", 0, 0.1421, 0.25], ["Ho", "4b", 0, 0.6957, 0.25], ["H", "8c", 0.1204, 0.1037, 0.5957], ["H", "8c", 0.1101, 0.3499, 0.3855], ["H", "8c", 0.1081, 0.0983, 0.912], ["H", "8c", 0.2232, 0.2919, 0.2287], ["H", "8c", 0.1841, 0.0302, 0.7612], ["H", "8c", 0.1841, 0.0521, 0.2433], ["C", "4b", 0, 0.4155, 0.25], ["C", "4b", 0, 0.4648, 0.25], ["C", "4b", 0, 0.5567, 0.25], ["C", "4b", 0, 0.6056, 0.25], ["C", "8c", 0.0918, 0.2869, 0.3124], ["C", "8c", 0.1093, 0.2434, 0.4128], ["C", "8c", 0.1787, 0.4663, 0.7458], ["C", "8c", 0.1783, 0.488, 0.2561], ["O", "8c", 0.0098, 0.1007, 0.5134], ["O", "8c", 0.0439, 0.242, 0.5714], ["O", "8c", 0.0769, 0.3209, 0.445], ["O", "8c", 0.1595, 0.3952, 0.2847], ["O", "8c", 0.1617, 0.3732, 0.7556], ["O", "8c", 0.1848, 0.2108, 0.331]], "relaxed_in": "r²SCAN+rVV10", "starting_structure": "a measured one from the Crystallography Open Database", "slab": {"atoms": 228, "thickness_A": 19.8, "surface_cell": {"a": 7.36, "b": 15.5, "gamma": 90.0}}}, "values": {"surface_energy_J_per_m2": 0.29, "ionisation_energy_eV": 6.61, "electron_affinity_eV": 3.57, "ionisation_energy_hse06_eV": 6.98, "electron_affinity_hse06_eV": 3.22, "gap_at_face_eV": 2.93, "filled_surface_states_above_valence_top_eV": 0.1, "tensile_surface_stress_averaged_over_directions_N_per_m": 0.4, "outer_atoms_move_out_from_slab_middle_A": {"H": {"least": -1.01, "greatest": -0.39}}}, "ground_state": {"method": "r²SCAN+rVV10", "program": "our DFT code", "energy_above_hull_meV_per_atom": 132, "magnetic_order_without_4f_moments": "none"}, "notes_on_the_results": {"notes": ["Relaxing moves H atoms by up to 2.2 Å, so the values are of a face that has rearranged, and may no longer end as it was cut."]}, "run_times": {"this_property": ["The learned potential PET-OMat, first guess at the structure, which DFT may not use (76 atoms): 27 s on 4 vCPUs (AMD EPYC).", "The learned potential PET-OMat, screening and relaxations of candidate slabs, 6 runs: from 8 s (at most 128 atoms) to 13 min (at most 200 atoms, 5 faces) on 16 vCPUs, summing to 34 min.", "Our DFT code, r²SCAN+rVV10 relaxation in a fixed cell, 8 runs (cell with vacuum): from 1.7 min (152 atoms, 6 k-points, 15 steps) to 13 min (228 atoms, 9 k-points, 10 steps) on 16 vCPUs, summing to 41 min.", "Our DFT code, r²SCAN+rVV10 single point, 15 runs: from 14 s (76 atoms, 36 k-points) to 2.3 min (228 atoms, 9 k-points, cell with vacuum) on 16 vCPUs, summing to 15 min.", "Our DFT code, r²SCAN+rVV10 single point with band energies, 6 runs: from 6 s (76 atoms, 9 k-points, bands at 1 k-point) to 2.3 min (228 atoms, 9 k-points, bands at 15 k-points, cell with vacuum) on 16 vCPUs (AMD EPYC), summing to 8.9 min.", "Our DFT code, HSE06 single point with band energies (76 atoms, 9 k-points, bands at 1 k-point): 6.2 min on 16 vCPUs (AMD EPYC).", "Our DFT code, HSE06 single point (152 atoms, 2 k-points, cell with vacuum): 13 min on 32 vCPUs (AMD EPYC).", "Our DFT code, HSE06 single point, 3 runs (152 atoms, 2 k-points, cell with vacuum): 24 to 38 min each on 16 vCPUs (AMD EPYC), summing to 87 min.", "Together these used 58 vCPU-hours.", "These runs were for 4 cuts of its faces together."]}}